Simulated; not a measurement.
{"formula": "Fe2AlB2", "space_group": "Cmmm", "property": "magnetic ground state among collinear orders", "method": {"name": "r²SCAN", "program": "dft", "known_error": "On metals of V to Ni other than oxides and halides in our tests, it told rightly whether a magnet has a net moment or is an antiferromagnet in 82 of 96, made strong magnets' net moments 14% too large on average, and gave moments to 13 of 22 that have no magnetic order. Its competing phases and elements may have used one too. Put on one zero, their energies agreed within 0.13 meV per atom in nine of ten, but about one magnetic run in fifty ended in another state."}, "notes": ["The moments are spins alone, and a site's is that within a sphere whose radius is about 0.4 of its atom's shortest bond.", "The polarisation is averaged over about 0.1 eV.", "Moments that are too large can reverse the polarisation's sign, as they do in iron.", "r²SCAN puts the magnetic metals Cr, Fe and Co too low in energy beside many of their compounds, so one that has been made can seem unstable, most of all where that element is among its competing phases.", "In our tests r²SCAN made most magnetic metals' net moments too large, a few by over half. A weak moment can be several times too large, and even a large one may not be real."], "caution": "Some of these results are doubtful; see the notes after them.", "values": {"magnetic_order": "ferromagnetic", "kind_of_order_is_decided_in_this_method": true, "net_moment_μB_per_formula_unit": 2.99, "magnetisation_T": 0.77, "site_moments_μB": {"Fe": 1.56}, "spin_polarisation_at_fermi_level_percent": 77, "list_of_orders": [{"order": "parallel spins", "energy_meV_per_magnetic_atom": 0}, {"order": "spins opposed in none of the Fe–Fe pairs at 2.67 Å, half at 2.86 Å and none at 3.22 Å", "energy_meV_per_magnetic_atom": 19.4}, {"order": "spins opposed in none of the Fe–Fe pairs at 2.67 Å, none at 2.86 Å and all at 3.22 Å", "energy_meV_per_magnetic_atom": 72}, {"order": "spins opposed in none of the Fe–Fe pairs at 2.67 Å, all at 2.86 Å and none at 3.22 Å", "energy_meV_per_magnetic_atom": 72}, {"order": "spins opposed in all of the Fe–Fe pairs at 2.67 Å, none at 2.86 Å and none at 3.22 Å", "energy_meV_per_magnetic_atom": 90}]}, "measured": ["The measured magnetic order is ferromagnetic, at 20 K, by neutron diffraction, on a powder (Cedervall et al., arXiv:1601.01953, 2016).", "The measured net moment is 2.4 μB per formula unit, at 2 K, by magnetometry, on a single crystal (Lamichhane et al., arXiv:1805.06373, 2018).", "The measured ordered moment of its Fe atoms is 1.3 μB, at 8 K, by neutron diffraction, on a powder (Potashnikov et al., arXiv:2007.07647, 2020).", "A real order can be non-collinear, or repeat over a longer distance than any of the few arrangements that are calculated.", "A measured moment includes the orbital part, which a calculation without spin–orbit coupling leaves out.", "An ordered moment that is measured by neutrons includes the orbital part, and in an antiferromagnet is lowered by zero-point fluctuations of the spins, while a calculated one is the spin within a sphere.", "Measured: net moment 0.48 μB/atom (at 2 K, by magnetometry, on a single crystal).", "Measured: ordered moment 1.22 μB (for Fe, 5 K, SQUID saturation magnetization per Fe atom).", "Measured: saturation moment per atom 0.48 μB (2 K, saturation magnetisation).", "Measured: saturation moment per atom 0.5 μB (orthorhombic AlFe2B2 type, powder, SQUID magnetometry)."], "structure": {"cell": {"a": 2.89, "b": 10.939, "c": 2.864}, "sites": [["Fe", "4i", 0, 0.1472, 0], ["Al", "2c", 0.5, 0, 0.5], ["B", "4j", 0, 0.2943, 0.5]], "relaxed_in": "r²SCAN", "starting_structure": "a measured one from the Crystallography Open Database"}, "ground_state": {"method": "r²SCAN", "program": "dft", "energy_above_hull_meV_per_atom": 5}, "notes_on_the_results": {"notes": ["By their coarse meshes of k-points, the list's energies can be several meV off.", "The crystal lies 5 meV per atom above another structure of this formula, one from our own calculations in space group Pbam.", "This is the lowest state found from 19 collinear starts. The list's distances and energies, per Fe, are from rougher runs with fewer k-points, on the structure relaxed from parallel spins. With the two compared states relaxed and with the full k-points, the best other state lies 14.7 meV per Fe higher. The best other state turns over less often than the simplest orders do, as with two layers up and two down. Against parallel spins, one of the simplest lies at +67 meV per Fe with the full k-points, and any that had only a rougher run may lie lower. The list leaves out further states, from +103 up.", "It isn't a half-metal: the minority spin has a gap of 0.20 eV, but the Fermi level lies 0.08 eV above it."]}}